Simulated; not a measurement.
{"formula": "BiInTa2O8", "space_group": "P-1", "property": "orbital make-up of the electronic states", "method": {"name": "r²SCAN, with Löwdin's projections of the states", "program": "our DFT code", "known_error": "In our tests on 61 crystals, our DFT code and VASP agreed within 0.05 eV on a centre and 1 point on a share nine times in ten, but another choice of orbitals often changes a share by 10 to 60% of itself, and typically moves a centre by 0.1 eV, or by 0.3 for an early metal's d and 0.7 for a metal's p."}, "notes": ["Our DFT code projects the states on free atoms' orbitals, made orthogonal by Löwdin's method, and our own script averages over energy, so counts and shares are approximate.", "A shell's centre is the mean energy of the middle 80% of its filled states, over all its element's atoms, and its marks are the means around their 10% and 90% points. Its count includes its share of the bonds, so a formally empty shell has one too.", "What a shell has below the lowest energy that is counted, as in the 2s bands of N, O and F, is left out, so its count can be short.", "Energies are from the valence-band top, and states are counted down to −12 eV, or −17 for Bi 6s and In 5s. A shell may have gaps between its marks, so its centre is a mean and needn't be a level. Weight in a distant band can pull a mark far out, and the centre too.", "The shares of the highest filled and the lowest empty state are means over any states that are degenerate with them. Those within 0.3 eV can differ, since a flatter band nearby can outweigh that state.", "The rest of the states lies in shells that aren't named, such as most elements' outer s, or in no orbital, as between the atoms. Most metals' empty p shells aren't projected on, so their neighbours' counts and shares take in part of that weight.", "These states are calculated without spin–orbit coupling, which would split Bi 6p, In 5p and Ta 5d.", "The remaining notes are on the crystal's structure and ground state.", "With spin–orbit coupling a gap in r²SCAN is usually too narrow, so it needn't be nearer the real one than the gap without."], "values": {"filled_shells": {"Bi 6s": {"electrons_per_atom": 1.8, "centre_eV": -7.59, "lower_mark_eV": -9.4, "upper_mark_eV": -0.3}, "Bi 6p": {"electrons_per_atom": 1.2, "centre_eV": -3.64, "lower_mark_eV": -5.2, "upper_mark_eV": -1.4}, "In 5s": {"electrons_per_atom": 0.5, "centre_eV": -5.21, "lower_mark_eV": -6.0, "upper_mark_eV": -2.6}, "In 5p": {"electrons_per_atom": 0.7, "centre_eV": -3.68, "lower_mark_eV": -5.2, "upper_mark_eV": -1.7}, "Ta 5d": {"electrons_per_atom": 2.3, "centre_eV": -3.95, "lower_mark_eV": -5.5, "upper_mark_eV": -1.8}, "O 2p": {"electrons_per_atom": 4.9, "centre_eV": -2.61, "lower_mark_eV": -5.1, "upper_mark_eV": -0.9}}, "shares_within_0.3_eV_of_the_valence_band_top_percent": {"O 2p": 77, "Bi 6s": 14, "Ta 5d": 3, "Bi 6p": 2, "the rest": 3}, "shares_within_0.3_eV_of_the_conduction_band_bottom_percent": {"Ta 5d": 68, "In 5s": 12, "O 2p": 11, "Bi 6p": 3, "In 5p": 1, "the rest": 4}, "shares_of_the_highest_filled_state_percent": {"O 2p": 79, "Bi 6s": 14, "Ta 5d": 3, "Bi 6p": 2, "the rest": 2}, "shares_of_the_lowest_empty_state_percent": {"Ta 5d": 57, "In 5s": 20, "O 2p": 9, "Bi 6p": 5, "In 5p": 1, "the rest": 8}}, "structure": {"cell": {"a": 5.368, "b": 7.6, "c": 7.643, "alpha": 100.68, "beta": 91.41, "gamma": 91.85}, "sites": [["Bi", "2i", 0.2477, 0.12, 0.3693], ["In", "2i", 0.2186, 0.1818, 0.8665], ["Ta", "2i", 0.2519, 0.6791, 0.8255], ["Ta", "2i", 0.2788, 0.654, 0.3196], ["O", "2i", 0.0241, 0.8347, 0.3746], ["O", "2i", 0.0694, 0.4429, 0.2918], ["O", "2i", 0.0891, 0.906, 0.8213], ["O", "2i", 0.1317, 0.6782, 0.0596], ["O", "2i", 0.3647, 0.6714, 0.5643], ["O", "2i", 0.4114, 0.4376, 0.8009], ["O", "2i", 0.4313, 0.199, 0.1037], ["O", "2i", 0.4912, 0.8877, 0.3154]], "relaxed_in": "r²SCAN", "starting_structure": "a calculated one from the Alexandria database"}, "ground_state": {"method": "r²SCAN", "program": "our DFT code", "energy_above_hull_meV_per_atom": 29, "magnetic_order": "none"}, "notes_on_the_results": {"notes": ["The remaining notes are on the crystal's structure and ground state.", "Without spin–orbit coupling, a wide gap in r²SCAN of an oxide of Bi is typically within about 10% of the measured edge of absorption."]}, "run_times": {"this_property": ["Our DFT code, r²SCAN single point with density of states (24 atoms, 80 k-points, 704-point k-mesh for the density of states): 83 s on 16 vCPUs (AMD EPYC)."]}}